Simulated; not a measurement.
{"material": "amorphous SiO₂/largely crystalline HfO₂ with an oxide layer of Al", "family": "dipole layers between amorphous silica and largely crystalline hafnia", "design": {"dopant": "Al", "codopant": null, "share": 50}, "added_cations_1e14_per_cm2": {"Al": 7.26}, "method": "Learned potentials made this structure. NEP89 quenched the two films, and PET-MAD relaxed them, and then, with every mass set to 25 u, melted the middle of the stack at 5000 K, held it at 3200 K for 4.5 ps, cooled it to 1400 K in 9 ps and then to 100 K, and relaxed it. r²SCAN at 500 eV (PAW, Γ point, dipole correction) then relaxed it for up to 12 steps, towards 0.12 eV/Å. Atoms tagged 0 stayed where the potentials put them, and those tagged 2 moved as one body. The undoped stacks' and crystalline oxides' values were calculated beforehand in the DFT code, with the same PAW files. A threshold shift is the vacuum step of a blank, which is the same stack with a layer of HfO₂, less this stack's.", "check_against_measurements": "This method missed its check: for six elements, differences between mean shifts were 0.32 V off, where 0.25 was allowed and predicting no change gives 0.44. That supports a large change's direction, and not its size. The other quantities are unchecked. Measured with Al alone, in other stacks: +40 mV for each 10¹⁴/cm² (Suarez-Segovia et al., IEEE Electron Device Letters), and +0.12 V for 0.56 nm of its oxide (Zheng et al., IEEE Transactions on Electron Devices, 2022).", "limits": "There is no silicon channel, gate metal or fixed charge, and the layer was put at the interface by hand. The potentials have no explicit long-range electrostatics. PET-MAD's energies favour large dipoles more than r²SCAN's do, so it probably exaggerates differences between layers. The slab's free faces can set its gap. The melt's height is fixed by an assumed volume for each oxide, which the added thickness mostly repeats.", "note": "This is one small glass. Its step scatters from glass to glass by 0.6 to 1.2 V, depending on the layer, so only the mean of many is a prediction. A state's shares are as the DFT code divides it among the atoms, and another division would give other shares.", "zero_of_the_shifts": "The blank only adds HfO₂ to HfO₂, which should shift nothing, yet its vacuum step lies 0.26 ± 0.05 V from that of the stack with no layer, for an unknown cause. So the zero of these shifts is unsure by about that much, and those from the blank were mostly more negative than the measured ones.", "threshold_shift_of_all_cells_V": {"mean": 0.183, "standard_error": 0.08, "cells": 128, "mean_from_the_stack_with_no_layer": 0.448}, "r2SCAN": {"vacuum_step_hafnia_less_silica_eV": -2.211, "slab_gap_eV": 4.073, "highest_filled_state_shares": {"O": 0.95, "Si": 0.0, "Hf": 0.03, "Al": 0.03}, "lowest_empty_state_shares": {"O": 0.42, "Si": 0.0, "Hf": 0.58, "Al": 0.0}, "threshold_shift_V": 0.618, "largest_force_left_eV_per_angstrom": 0.095, "dopants": {"Al": {"effective_coordination_number": 3.92, "oxygen_bond_angstrom": 1.779, "share_of_its_oxygens_on_Si": 0.46, "share_of_its_oxygens_on_Hf": 0.54}}, "Si_O_Si_bridges": 42, "oxygens_on_one_Si": 12, "O_O_bonds": 0}, "structure_from_the_learned_potentials": {"cell_angstrom": [10.5, 10.5, 28.0], "elements": "O O O Si O Si O Si O O O Si Si O Si O Si O O Si O O O Si Si O O O Si Si O Si O Si O Si O Si O Si O O Si O Si O O O O Si O O O O O O O O O O Si O Si O Si O O O O O Si O O O O O Hf O Hf Hf Hf Hf O O O O Hf O O Hf O O Hf O O Hf O O Hf O O O Hf O O O O Hf O Hf Hf O O O Hf O Hf O Hf O Hf O O Hf O O O O O O O O O O Hf Hf O Hf O Hf O O Hf O Al O O O O O O Al O Al O Al O Al Al Al O O Al O", "tags": "00010110010111000001011011011100011010101001101101001010110000110101000111112111221121212222221222112111212122122211121211122221211211212212211211111111111111111111", "positions_angstrom": [[5.747, 2.725, 7.536], [1.735, 3.892, 5.567], [0.318, 4.396, 7.714], [6.385, 2.914, 9.013], [6.294, 5.914, 7.396], [4.591, 2.941, 11.651], [10.246, 7.094, 12.097], [0.259, 4.372, 6.087], [9.318, 0.576, 5.306], [3.507, 7.043, 12.531], [5.131, 6.697, 5.3], [9.833, 8.412, 11.2], [0.875, 4.837, 9.172], [10.178, 5.202, 10.244], [8.843, 1.992, 5.966], [10.344, 5.91, 5.683], [7.461, 5.685, 8.498], [9.013, 8.357, 5.946], [1.593, 8.544, 7.67], [6.851, 7.928, 10.473], [6.5, 4.325, 5.345], [5.806, 8.861, 9.58], [0.365, 2.591, 12.59], [5.953, 2.95, 5.947], [1.697, 7.902, 9.164], [6.278, 7.778, 11.943], [3.918, 0.04, 8.533], [0.683, 8.544, 14.49], [0.288, 9.93, 13.578], [4.342, 8.961, 8.88], [9.634, 3.344, 5.476], [9.035, 6.769, 6.148], [1.346, 0.962, 8.338], [10.455, 5.542, 11.805], [5.557, 2.105, 12.599], [6.416, 5.857, 5.767], [0.501, 8.493, 10.077], [2.049, 9.017, 6.187], [7.201, 1.609, 9.444], [10.226, 0.905, 8.369], [6.984, 6.445, 9.816], [4.352, 7.884, 7.639], [3.193, 3.701, 6.296], [1.682, 6.27, 9.06], [3.101, 5.524, 12.805], [0.735, 9.336, 5.33], [3.112, 8.408, 9.81], [4.045, 4.422, 12.054], [9.304, 1.963, 7.535], [8.22, 1.247, 10.651], [8.743, 6.346, 7.72], [9.842, 10.011, 7.642], [9.411, 4.736, 12.714], [4.4, 3.028, 5.382], [8.414, 8.405, 10.454], [3.531, 5.275, 6.776], [5.19, 3.115, 10.135], [3.134, 2.045, 11.922], [7.236, 1.981, 5.631], [2.794, 10.474, 6.295], [9.833, 9.723, 6.042], [7.792, 6.409, 5.192], [9.35, 3.111, 12.832], [8.453, 2.541, 11.622], [3.943, 6.858, 6.403], [9.655, 0.895, 9.908], [7.516, 4.09, 8.815], [9.818, 9.541, 12.357], [2.828, 7.73, 5.589], [3.059, 2.506, 7.418], [2.815, 0.906, 7.647], [7.453, 0.18, 11.566], [2.609, 5.882, 18.956], [6.345, 4.953, 14.555], [2.99, 5.202, 14.356], [0.029, 5.216, 18.251], [0.61, 5.696, 22.377], [8.0, 5.217, 16.368], [7.476, 1.997, 18.559], [9.377, 1.588, 16.081], [2.36, 8.361, 21.273], [7.608, 5.697, 22.377], [0.394, 1.339, 17.602], [2.649, 0.337, 18.914], [7.61, 6.949, 20.794], [5.309, 7.994, 14.567], [9.359, 8.36, 21.276], [5.562, 2.889, 18.978], [7.607, 4.225, 20.99], [5.856, 3.109, 21.279], [0.608, 9.475, 20.99], [9.357, 4.549, 22.805], [7.61, 0.444, 22.383], [7.607, 1.698, 20.802], [5.854, 8.216, 19.183], [0.609, 0.444, 22.384], [5.863, 9.797, 22.805], [2.359, 4.547, 22.807], [0.62, 3.253, 18.292], [2.462, 2.995, 19.187], [7.611, 9.478, 20.986], [6.337, 0.264, 18.997], [4.074, 7.425, 18.558], [4.854, 0.963, 16.867], [5.854, 1.741, 22.756], [9.817, 7.153, 16.836], [2.357, 6.989, 22.745], [0.686, 7.125, 18.389], [5.858, 6.992, 22.747], [4.107, 5.697, 22.375], [6.814, 6.719, 15.304], [4.105, 4.224, 20.987], [9.357, 9.796, 22.808], [9.36, 1.739, 22.756], [2.325, 8.83, 15.916], [9.546, 8.605, 19.122], [5.388, 9.872, 15.71], [2.356, 1.737, 22.758], [0.848, 10.297, 18.858], [5.856, 4.551, 22.801], [4.473, 1.025, 18.759], [2.324, 4.106, 16.892], [0.933, 9.255, 17.193], [2.356, 3.106, 21.282], [0.608, 6.948, 20.792], [4.109, 6.949, 20.792], [2.361, 9.795, 22.803], [10.138, 3.429, 16.486], [9.361, 6.99, 22.749], [10.118, 0.415, 14.68], [2.162, 8.359, 19.204], [0.608, 1.697, 20.8], [9.229, 2.887, 19.139], [6.535, 0.215, 14.419], [9.357, 3.109, 21.281], [3.693, 4.422, 18.313], [4.106, 1.698, 20.8], [5.861, 8.361, 21.273], [8.472, 0.405, 17.65], [4.111, 0.444, 22.383], [4.113, 9.477, 20.989], [2.093, 6.926, 16.593], [7.56, 9.163, 18.441], [0.609, 4.224, 20.99], [6.216, 0.47, 12.73], [3.435, 10.188, 14.786], [3.975, 8.808, 17.072], [0.265, 5.622, 15.151], [1.622, 10.456, 12.895], [4.665, 9.949, 12.475], [1.558, 5.05, 12.146], [10.016, 7.283, 15.053], [7.524, 2.549, 16.594], [9.709, 5.251, 16.629], [4.899, 5.871, 17.641], [4.858, 8.134, 12.832], [8.405, 7.315, 14.443], [1.67, 3.09, 11.562], [3.258, 0.366, 13.052], [1.948, 5.361, 15.684], [6.851, 8.612, 16.693], [1.647, 3.607, 9.899], [7.447, 3.856, 15.334], [8.649, 2.857, 14.319]]}, "structure_after_r2SCAN": {"cell_angstrom": [10.5, 10.5, 28.0], "elements": "O O O Si O Si O Si O O O Si Si O Si O Si O O Si O O O Si Si O O O Si Si O Si O Si O Si O Si O Si O O Si O Si O O O O Si O O O O O O O O O O Si O Si O Si O O O O O Si O O O O O Hf O Hf Hf Hf Hf O O O O Hf O O Hf O O Hf O O Hf O O Hf O O O Hf O O O O Hf O Hf Hf O O O Hf O Hf O Hf O Hf O O Hf O O O O O O O O O O Hf Hf O Hf O Hf O O Hf O Al O O O O O O Al O Al O Al O Al Al Al O O Al O", "tags": "00010110010111000001011011011100011010101001101101001010110000110101000111112111221121212222221222112111212122122211121211122221211211212212211211111111111111111111", "positions_angstrom": [[5.747, 2.725, 7.536], [1.735, 3.892, 5.567], [0.318, 4.396, 7.714], [6.387, 2.936, 8.991], [6.294, 5.914, 7.396], [4.638, 3.121, 11.581], [10.224, 7.227, 12.074], [0.259, 4.372, 6.087], [9.318, 0.576, 5.306], [3.536, 7.261, 12.394], [5.131, 6.697, 5.3], [9.842, 8.529, 11.139], [0.897, 4.904, 9.133], [10.197, 5.311, 10.188], [8.843, 1.992, 5.966], [10.344, 5.91, 5.683], [7.461, 5.685, 8.498], [9.013, 8.357, 5.946], [1.593, 8.544, 7.67], [6.882, 7.973, 10.422], [6.5, 4.325, 5.345], [5.838, 8.888, 9.524], [0.45, 2.756, 12.532], [5.953, 2.95, 5.947], [1.728, 7.938, 9.158], [6.313, 7.864, 11.897], [3.918, 0.04, 8.533], [0.725, 8.75, 14.351], [0.375, 10.117, 13.415], [4.359, 8.971, 8.86], [9.634, 3.344, 5.476], [9.035, 6.769, 6.148], [1.346, 0.962, 8.338], [10.473, 5.691, 11.735], [5.64, 2.311, 12.503], [6.416, 5.857, 5.767], [0.533, 8.553, 10.05], [2.049, 9.017, 6.187], [7.192, 1.636, 9.438], [10.226, 0.905, 8.369], [7.015, 6.468, 9.816], [4.352, 7.884, 7.639], [3.193, 3.701, 6.296], [1.724, 6.313, 9.03], [3.14, 5.742, 12.655], [0.735, 9.336, 5.33], [3.142, 8.428, 9.806], [4.065, 4.608, 11.926], [9.304, 1.963, 7.535], [8.259, 1.318, 10.612], [8.743, 6.346, 7.72], [9.842, 10.011, 7.642], [9.435, 4.866, 12.623], [4.4, 3.028, 5.382], [8.433, 8.483, 10.383], [3.531, 5.275, 6.776], [5.178, 3.228, 10.056], [3.199, 2.222, 11.89], [7.236, 1.981, 5.631], [2.794, 10.474, 6.295], [9.833, 9.723, 6.042], [7.792, 6.409, 5.192], [9.424, 3.247, 12.718], [8.529, 2.642, 11.531], [3.943, 6.858, 6.403], [9.678, 0.914, 9.9], [7.516, 4.09, 8.815], [9.846, 9.696, 12.258], [2.828, 7.73, 5.589], [3.059, 2.506, 7.418], [2.815, 0.906, 7.647], [7.514, 0.262, 11.539], [3.138, 6.03, 18.698], [6.373, 5.065, 14.502], [3.07, 5.441, 14.208], [0.315, 5.537, 18.026], [0.918, 6.004, 22.136], [8.105, 5.385, 16.268], [7.756, 2.294, 18.396], [9.632, 1.865, 15.926], [2.669, 8.669, 21.031], [7.916, 6.005, 22.136], [0.753, 1.671, 17.351], [2.872, 0.552, 18.816], [7.918, 7.257, 20.552], [5.286, 8.208, 14.483], [9.667, 8.668, 21.034], [5.858, 3.239, 18.727], [7.915, 4.533, 20.748], [6.164, 3.417, 21.038], [0.916, 9.784, 20.748], [9.665, 4.857, 22.563], [7.918, 0.753, 22.142], [7.915, 2.006, 20.56], [6.131, 8.489, 18.954], [0.917, 0.752, 22.142], [6.171, 10.106, 22.563], [2.667, 4.855, 22.566], [0.968, 3.574, 18.038], [2.887, 3.25, 18.872], [7.92, 9.786, 20.745], [6.54, 0.592, 18.692], [4.353, 7.679, 18.324], [4.887, 1.296, 16.63], [6.162, 2.049, 22.514], [9.868, 7.447, 16.692], [2.665, 7.297, 22.504], [0.837, 7.48, 18.16], [6.167, 7.3, 22.506], [4.416, 6.005, 22.134], [6.72, 6.834, 15.284], [4.413, 4.532, 20.746], [9.665, 10.104, 22.566], [9.668, 2.047, 22.514], [2.463, 9.035, 15.681], [9.847, 8.924, 18.913], [5.48, 10.156, 15.569], [2.664, 2.045, 22.517], [1.046, 10.63, 18.626], [6.164, 4.859, 22.56], [4.622, 1.383, 18.526], [2.5, 4.37, 16.635], [1.144, 9.533, 16.997], [2.665, 3.414, 21.041], [0.916, 7.256, 20.551], [4.417, 7.257, 20.551], [2.669, 10.103, 22.561], [10.337, 3.729, 16.308], [9.669, 7.298, 22.508], [10.285, 0.652, 14.516], [2.454, 8.534, 18.961], [0.916, 2.005, 20.559], [9.546, 3.202, 18.913], [6.629, 0.453, 14.281], [9.665, 3.417, 21.04], [4.091, 4.652, 17.844], [4.414, 2.006, 20.559], [6.17, 8.669, 21.032], [8.855, 0.702, 17.582], [4.419, 0.752, 22.141], [4.421, 9.785, 20.748], [2.188, 7.161, 16.414], [7.787, 9.482, 18.202], [0.917, 4.532, 20.749], [6.255, 0.661, 12.617], [3.504, 10.45, 14.61], [4.092, 9.06, 16.871], [0.308, 5.919, 14.987], [1.703, 10.576, 12.678], [4.73, 10.134, 12.334], [1.59, 5.235, 12.056], [9.981, 7.537, 14.887], [7.734, 2.723, 16.438], [9.812, 5.526, 16.501], [5.236, 6.244, 17.147], [4.902, 8.33, 12.734], [8.324, 7.486, 14.428], [1.748, 3.267, 11.523], [3.314, 0.554, 12.888], [1.986, 5.632, 15.493], [6.992, 9.014, 16.508], [1.694, 3.702, 9.86], [7.584, 4.034, 15.206], [8.761, 3.018, 14.21]]}, "run_times": ["melt and quench of 2 cells with the learned potential PET-MAD, 64 runs (164 atoms): 2,243 to 5,578 s each on 4 vCPUs (AMD EPYC, Intel Xeon).", "r²SCAN relaxation, 128 runs (164 atoms): 92 to 671 s each on 16 vCPUs (AMD EPYC, Intel Xeon).", "HSE06 single point, 4 runs (164 atoms): 344 to 856 s each on 16 vCPUs (AMD EPYC, Intel Xeon)."]}